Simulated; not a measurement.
{"subject": "Diffusion of one Ti adatom at an A step (with a square microfacet) of Mg(0001)", "series": ["Adatoms at an A step (with a square microfacet) of Mg(0001), in which the adatom changes", "Ti adatoms at an A step (with a square microfacet) of metals' close-packed faces, in which the substrate's metal changes"], "substrate": "The cell has Mg₁₀₈ and one adatom, in 9.53 × 22.60 Å at 90°, and is 26.3 Å high. It was cut from the hcp crystal (a = 3.177 Å in r²SCAN+rVV10, and r²SCAN+rVV10's c/a of 1.618), with close-packed rows along x, and its lowest 54 atoms are held. The slab is the vicinal (1 0 -1 8) face, whose straight steps have no kinks and lie only four or five rows apart. The clean slab was relaxed in each semilocal method, also from one random shake, which found nothing lower by over 0.02 eV. No other reconstruction was tried, whatever the real face does.", "method": {"r²SCAN+rVV10": "Plane-wave PAW in the DFT code, with a cutoff of 450 eV (the middle of a smooth one), 4 × 2 k-points shifted off Γ, Gaussian smearing of 0.15 eV extrapolated to zero, and a dipole correction. Spin is collinear, with a free moment. Each site and saddle is converged to 0.03 eV/Å on DFT's own forces, and each saddle's DFT curvature along its path is negative or nearly zero, unless a doubt says otherwise. Forces had an SCF tolerance of 1e-6 eV an atom, which is looser than the default. Each energy had the default, and the program's search for lower electronic states.", "PBEsol": "Converged in the same way at its own lattice constant (-0.0%), with a cutoff of 420 eV. r²SCAN+rVV10's points didn't give its barriers, so it had a search of its own, from those paths.", "RPBE": "Converged in the same way at its own lattice constant (+1.7%), with a cutoff of 420 eV. r²SCAN+rVV10's points didn't give its barriers, so it had a search of its own, from those paths.", "search": "The learned potential PET-MAD-S v1.6.0 and then PET-OMat-S v1.0.0, corrected to this case's 48 r²SCAN+rVV10 points, proposed the structures. From 22 unlike places it found 3 sites and traced 3 paths between sites, and 2 exchanges with one surface atom, of which DFT followed the lowest if it came within about 0.6 eV of the hops. Every energy here is DFT's, but which sites a saddle joins, and the stability of each point in other directions, rest on that corrected potential.", "left_out": "The energies have no zero-point or thermal part, and no spin–orbit coupling. The cell is neutral, and the surface has no defects but those named."}, "known_errors": ["Against 5 measured barriers along steps, r²SCAN+rVV10's median error is 35% (0.27 eV), and against 10 measured Ehrlich–Schwoebel barriers it is 0.15 eV (120% of their mean size), with 0.68 eV the worst. PBEsol's are 39% and 136%, and RPBE's 30% and 98%. Always guessing the median measured value would err by 18% and 0.05 eV (44%), so both miss our marks. It was noticed afterwards that one measured descent probably counts from a trap at the step's brink. Counted so, r²SCAN+rVV10's median error falls to 0.10 eV (85%), which still misses. Real steps have kinks, at which descent can be easier. On flat faces, mostly of metals, r²SCAN+rVV10's barriers have a median error of 26% against 87 measurements, which misses our mark of 20%.", "Against 26 measured adsorption energies of metal atoms, nearly all on metals, r²SCAN+rVV10's median error is 26% (0.53 eV; always guessing the measured median gives 15%), and it binds too strongly in 21. That misses our mark of 10%.", "A harder search from other starts, begun on another potential, was made for 7 random cases of this sort (1 slower one had not ended, and may do worse). It changed none of 27 barriers by over 0.03 eV, and 1 more had a value in only one of the searches. Rearranged structures are only met by chance, and it met one over 0.1 eV below the usual search's lowest in none of those cases.", "In 4 random cases at steps, one more layer with a finer k-mesh and more vacuum changed barriers by a mean of 0.02 eV (4% of their mean size) and at most 0.05 eV, and adsorption energies by a mean of 0.01 eV (1% or less of their mean size) and at most 0.01 eV. It changed one case's Ehrlich–Schwoebel barriers by more, from +0.09 to -0.06 eV by a hop, and from -0.07 to -0.16 by exchange. Wider terraces weren't tried. "], "meanings": "An adsorption energy is from the clean slab and the free atom, and is negative where the atom binds. The terrace's hop runs along the step, between the first and second rows behind the edge's own. A barrier for descending counts from the lowest site at the brink, or from the terrace's if the brink has none. An Ehrlich–Schwoebel barrier is the descent's saddle less that of the terrace's hop. In an exchange the adatom takes the place of an atom of the edge, and pushes it out to the step's foot. Exchange on the terrace and along the foot isn't covered, though on some (100) faces it is the terrace's easier move. Here the descents count from the brink in r²SCAN+rVV10 and RPBE, but from the terrace in PBEsol, so those barriers aren't like for like.", "doubts": ["Some of these results are doubtful; see the notes after them."], "energies_eV": {"barrier for hopping on the terrace": {"r²SCAN+rVV10": 0.103, "PBEsol": 0.03, "RPBE": 0.066}, "barrier for hopping along the step's foot": {"r²SCAN+rVV10": 0.305, "PBEsol": 0.31, "RPBE": 0.31}, "barrier for descending by a hop": {"r²SCAN+rVV10": 0.544, "PBEsol": 0.605, "RPBE": 0.538}, "Ehrlich–Schwoebel barrier, by a hop": {"r²SCAN+rVV10": 0.368, "PBEsol": 0.575, "RPBE": 0.363}, "barrier for descending by exchange": {"r²SCAN+rVV10": 0.017, "PBEsol": 0.058, "RPBE": 0.0}, "Ehrlich–Schwoebel barrier, by exchange": {"r²SCAN+rVV10": -0.159, "PBEsol": 0.028, "RPBE": -0.175}, "energy at the step's foot, from the terrace": {"r²SCAN+rVV10": -0.843, "PBEsol": -0.919, "RPBE": -0.811}, "adsorption energy at the step's foot": {"r²SCAN+rVV10": -2.908, "PBEsol": -3.393, "RPBE": -2.769}, "adsorption energy in the rearranged structure": {"r²SCAN+rVV10": -3.301}}, "agreement_between_methods": ["The barrier for hopping along the step's foot spans 0.005 eV among these 3 methods, or 2% of their mean size.", "They disagree on the sign of the Ehrlich–Schwoebel barrier, by exchange.", "The adsorption energy at the step's foot spans 0.624 eV among these 3 methods, or 21% of their mean size.", "Of descent by a hop and descent by exchange, descent by exchange is lower in r²SCAN+rVV10, PBEsol and RPBE."], "rates_per_second": {"about": "At 25, 100, 250 and 400 °C, for crossing one copy of that saddle from the site that its barrier counts from, by transition-state theory with no tunnelling or recrossing. Every method takes r²SCAN+rVV10's prefactors, which treat the adatom alone, on a held slab, as a quantum harmonic oscillator. The prefactors haven't been checked against measurements, and an error of 0.1 eV in a barrier changes a rate 49-fold at 25 °C and 5.6-fold at 400 °C.", "hopping on the terrace": {"prefactor": "1.9e12, 1.9e12, 1.9e12, 1.9e12 (from vibrations of 1.8, 2.5 and 4.4 THz at the site, and 2.4 and 4.3 THz across the saddle)", "note": "The barrier is under 3 kT from 25 °C in PBEsol and RPBE, and from 250 °C in r²SCAN+rVV10. The motion is then no longer by separate hops, and the rate is only a scale.", "r²SCAN+rVV10": "3.5e10, 7.7e10, 1.9e11, 3.2e11", "PBEsol": "5.9e11, 7.5e11, 9.8e11, 1.1e12", "RPBE": "1.5e11, 2.4e11, 4.4e11, 6.1e11", "fastest_over_slowest": "17, 9.7, 5, 3.5"}, "hopping along the step's foot": {"prefactor": "3.0e12, 3.0e12, 3.0e12, 3.0e12 (from vibrations of 2.9, 3.6 and 4.1 THz at the site, and 3.3 and 4.3 THz across the saddle)", "r²SCAN+rVV10": "2.1e7, 2.3e8, 3.4e9, 1.6e10", "PBEsol": "1.7e7, 1.9e8, 3.1e9, 1.4e10", "RPBE": "1.7e7, 1.9e8, 3.1e9, 1.4e10", "fastest_over_slowest": "1.2, 1.2, 1.1, 1.1"}, "descending by a hop": {"prefactor": "2.8e12, 2.8e12, 2.8e12, 2.8e12 (from vibrations of 2.0, 3.0 and 4.4 THz at the site, and 2.5 and 3.7 THz across the saddle)", "r²SCAN+rVV10": "1.8e3, 1.3e5, 1.6e7, 2.4e8", "PBEsol": "1.7e2, 1.9e4, 4.2e6, 8.3e7", "RPBE": "2.3e3, 1.5e5, 1.8e7, 2.6e8", "fastest_over_slowest": "14, 8, 4.4, 3.2"}, "descending by exchange": {"prefactor": "1.9e12, 1.9e12, 1.9e12, 1.9e12 (assumed to be that for hopping on the terrace, so these rates may be tenfold off or more)", "note": "The barrier is under 3 kT from 25 °C in r²SCAN+rVV10, PBEsol and RPBE. The motion is then no longer by separate hops, and the rate is only a scale.", "r²SCAN+rVV10": "9.8e11, 1.1e12, 1.3e12, 1.4e12", "PBEsol": "2.0e11, 3.1e11, 5.2e11, 7.0e11", "RPBE": "1.9e12, 1.9e12, 1.9e12, 1.9e12", "fastest_over_slowest": "9.6, 6.1, 3.6, 2.7"}}, "sites_and_saddles_in_r²SCAN+rVV10": {"terrace site": {"nearest_neighbours_A": "2 Mg at 2.85, 1 Mg at 3.03", "distance_beyond_the_edge's_row_A": -4.91, "height_over_the_edge's_row_A": 2.16, "most_displaced_atom_of_the_slab": "Mg, by 0.22 Å", "adatom's_Hirshfeld_moment_muB": 2.68, "cell's_moment_muB": 3.04, "change_in_the_work_function_eV": -0.26, "atoms_around_the_adatom_A": "Ti 0.00 0.00 0.00; Mg -1.66 0.05 -2.32; Mg 1.68 0.05 -2.31; Mg 0.01 2.64 -1.49; Mg 0.01 -2.56 -2.51; Mg -3.14 2.61 -1.39; Mg 3.16 2.61 -1.39"}, "saddle on the terrace": {"energy_over_the_terrace_site_eV": 0.103, "nearest_neighbours_A": "2 Mg at 2.86, 1 Mg at 3.04", "distance_beyond_the_edge's_row_A": -3.73, "height_over_the_edge's_row_A": 2.17, "most_displaced_atom_of_the_slab": "Mg, by 0.22 Å", "adatom's_Hirshfeld_moment_muB": 2.69, "cell's_moment_muB": 2.96, "change_in_the_work_function_eV": -0.29, "adatom's_rough_share_of_the_motion_along_the_path": 0.78, "atoms_around_the_adatom_A": "Ti 0.00 0.00 0.00; Mg 0.38 -1.13 -2.59; Mg -1.33 1.62 -1.95; Mg 1.94 1.51 -1.79; Mg -2.76 -1.09 -2.25; Mg 0.32 4.02 -1.19"}, "site at the brink": {"energy_over_the_terrace_site_eV": -0.073, "nearest_neighbours_A": "1 Mg at 2.82, 1 Mg at 2.86, 1 Mg at 3.03", "distance_beyond_the_edge's_row_A": -1.33, "height_over_the_edge's_row_A": 2.03, "most_displaced_atom_of_the_slab": "Mg, by 0.43 Å", "adatom's_Hirshfeld_moment_muB": 2.61, "cell's_moment_muB": 2.67, "change_in_the_work_function_eV": -0.28, "atoms_around_the_adatom_A": "Ti 0.00 0.00 0.00; Mg -0.44 2.17 -1.74; Mg 1.27 -0.88 -2.41; Mg -1.91 -0.78 -2.22; Mg 2.67 1.64 -1.48; Mg -3.56 1.72 -1.55"}, "saddle of the descent by a hop": {"energy_over_the_terrace_site_eV": 0.471, "nearest_neighbours_A": "1 Mg at 2.90, 1 Mg at 2.91", "distance_beyond_the_edge's_row_A": 1.09, "height_over_the_edge's_row_A": 2.06, "most_displaced_atom_of_the_slab": "Mg, by 0.10 Å", "adatom's_Hirshfeld_moment_muB": 2.88, "cell's_moment_muB": 2.75, "change_in_the_work_function_eV": -0.34, "adatom's_rough_share_of_the_motion_along_the_path": 0.92, "atoms_around_the_adatom_A": "Ti 0.00 0.00 0.00; Mg -1.62 -0.57 -2.33; Mg 1.68 -0.56 -2.31; Mg 0.03 -3.16 -2.72; Mg -1.55 1.98 -4.15; Mg 1.61 1.98 -4.15"}, "saddle of the descent by exchange": {"energy_over_the_terrace_site_eV": -0.056, "nearest_neighbours_A": "1 Mg at 2.79, 2 Mg at 2.94", "distance_beyond_the_edge's_row_A": -0.93, "height_over_the_edge's_row_A": 1.63, "most_displaced_atom_of_the_slab": "Mg, by 1.19 Å, with its neighbours 1 Ti at 2.79, 1 Mg at 2.82 Å", "adatom's_Hirshfeld_moment_muB": 2.5, "cell's_moment_muB": 2.57, "change_in_the_work_function_eV": -0.18, "adatom's_rough_share_of_the_motion_along_the_path": 0.3, "atoms_around_the_adatom_A": "Ti 0.00 0.00 0.00; Mg 0.00 2.46 -1.32; Mg 1.60 -1.42 -2.01; Mg -1.60 -1.42 -2.01; Mg 2.98 1.18 -1.14; Mg -2.98 1.18 -1.14"}, "site at the step's foot": {"energy_over_the_terrace_site_eV": -0.843, "nearest_neighbours_A": "2 Mg at 2.94, 1 Mg at 3.05, 1 Mg at 3.06, 1 Mg at 3.10", "distance_beyond_the_edge's_row_A": 2.74, "height_over_the_edge's_row_A": -0.17, "most_displaced_atom_of_the_slab": "Mg, by 0.15 Å", "adatom's_Hirshfeld_moment_muB": 2.42, "cell's_moment_muB": 2.53, "change_in_the_work_function_eV": -0.07, "atoms_around_the_adatom_A": "Ti 0.00 0.00 0.00; Mg 1.61 -0.15 -2.45; Mg -1.63 -0.15 -2.45; Mg 1.58 -2.58 -0.38; Mg -1.61 -2.57 -0.38; Mg -0.01 2.53 -1.80; Mg -0.01 -2.80 -3.07"}, "saddle along the step's foot": {"energy_over_the_terrace_site_eV": -0.538, "nearest_neighbours_A": "1 Mg at 2.80, 1 Mg at 3.00, 2 Mg at 3.19", "distance_beyond_the_edge's_row_A": 3.1, "height_over_the_edge's_row_A": -0.22, "most_displaced_atom_of_the_slab": "Mg, by 0.37 Å", "adatom's_Hirshfeld_moment_muB": 2.46, "cell's_moment_muB": 2.4, "change_in_the_work_function_eV": -0.08, "adatom's_rough_share_of_the_motion_along_the_path": 0.87, "atoms_around_the_adatom_A": "Ti 0.00 0.00 0.00; Mg 0.00 -0.56 -2.74; Mg 0.00 -2.96 -0.47; Mg 1.56 2.14 -1.78; Mg -1.56 2.14 -1.78; Mg 3.13 -0.49 -2.29; Mg -3.13 -0.49 -2.29"}, "rearranged structure": {"energy_over_the_terrace_site_eV": -1.236, "nearest_neighbours_A": "1 Mg at 2.98, 1 Mg at 2.99, 1 Mg at 3.00, 1 Mg at 3.06, 2 Mg at 3.13, 2 Mg at 3.14", "distance_beyond_the_edge's_row_A": 0.15, "height_over_the_edge's_row_A": -0.14, "most_displaced_atom_of_the_slab": "Mg, by 3.11 Å, with its neighbours 1 Ti at 2.98, 1 Mg at 3.00, 1 Mg at 3.07, 1 Mg at 3.11, 1 Mg at 3.17 Å", "adatom's_Hirshfeld_moment_muB": 2.26, "cell's_moment_muB": 2.85, "change_in_the_work_function_eV": -0.02, "atoms_around_the_adatom_A": "Ti 0.00 0.00 0.00; Mg -1.48 2.50 0.66; Mg -1.59 -0.28 -2.52; Mg 1.58 -0.29 -2.53; Mg 0.04 2.38 -1.93; Mg 1.55 -2.68 -0.40; Mg -1.58 -2.68 -0.40; Mg -3.13 -0.09 0.19; Mg 3.14 -0.15 0.12"}}, "clean_surface": {"work_function_eV": {"r²SCAN+rVV10": 3.79, "PBEsol": 3.72, "RPBE": 3.6}}, "free_atom": {"moment_muB": {"r²SCAN+rVV10": 4.0, "PBEsol": 4.0, "RPBE": 3.7}, "note": "Each is that method's lowest state, while the real atom has 2 unpaired electrons (by ASE's table)."}, "notes_on_the_results": {"doubts": ["The search in r²SCAN+rVV10 ended with a site or path that DFT hadn't converged and that might change a barrier.", "The search met a structure in which the atom has gone beneath the surface, or displaced or reacted with its atoms, and which is 0.39 eV lower in r²SCAN+rVV10, 0.57 eV lower in PBEsol and 0.48 eV lower in RPBE. So any barriers are those of a metastable adatom. In r²SCAN+rVV10 that structure is the exchange's end."]}, "run_times": ["r²SCAN+rVV10 relaxation of a bulk metal in the DFT code (2 atoms): 15 s on 8 vCPUs (AMD EPYC).", "r²SCAN+rVV10 relaxation of a clean slab (108 atoms): 662 s on 16 vCPUs (Intel Xeon 6975P-C).", "search for sites and paths on the learned potential PET-MAD-S v1.6.0 (109 atoms): 304 s on 8 vCPUs (Intel Xeon).", "r²SCAN+rVV10 single points that steer the search in the DFT code, 13 runs (109 atoms): 18 to 33 s each on one H100.", "search for sites and paths on the learned potential PET-OMat-S v1.0.0, corrected to the DFT points so far, 13 runs (109 atoms): 152 to 1,559 s each on 8 vCPUs (AMD EPYC, Intel Xeon).", "r²SCAN+rVV10 points that settle a minimum, and its search for lower states, in the DFT code, 4 runs (109 atoms): 41 to 70 s each on one H100.", "r²SCAN+rVV10 points that settle a saddle, and its search for lower states, in the DFT code, 5 runs (109 atoms): 51 to 115 s each on one H100.", "r²SCAN+rVV10 single point of a clean slab, with the search for lower states, in the DFT code (108 atoms): 617 s on 16 vCPUs (AMD EPYC).", "r²SCAN+rVV10 states of a free atom in the DFT code (1 atoms): 146 s on 8 vCPUs (AMD EPYC).", "r²SCAN+rVV10 single points for the adatom's vibrations in the DFT code, 6 runs (109 atoms): 53 to 71 s each on one H100.", "PBEsol relaxation of a bulk metal in the DFT code (2 atoms): 7 s on 8 vCPUs (AMD EPYC).", "PBEsol relaxation of a clean slab, 2 runs (108 atoms): 31 to 399 s each on 16 vCPUs (AMD EPYC, AMD EPYC 9755).", "PBEsol single point of a clean slab, with the search for lower states, in the DFT code (108 atoms): 446 s on 16 vCPUs (Intel Xeon 6975P-C).", "PBEsol states of a free atom in the DFT code (1 atoms): 24 s on 8 vCPUs (AMD EPYC).", "PBEsol points that settle a minimum, and its search for lower states, in the DFT code, 5 runs (109 atoms): 30 to 63 s each on one H100.", "PBEsol points that settle a saddle, and its search for lower states, in the DFT code, 7 runs (109 atoms): 36 to 68 s each on one H100.", "PBEsol single points that steer the search in the DFT code, 9 runs (109 atoms): 15 to 29 s each on one H100.", "RPBE relaxation of a bulk metal in the DFT code (2 atoms): 7 s on 8 vCPUs (AMD EPYC).", "RPBE relaxation of a clean slab, 2 runs (108 atoms): 67 to 487 s each on 16 vCPUs (Intel Xeon).", "RPBE single point of a clean slab, with the search for lower states, in the DFT code (108 atoms): 505 s on 16 vCPUs (AMD EPYC 9755).", "RPBE states of a free atom in the DFT code (1 atoms): 65 s on 8 vCPUs (AMD EPYC).", "RPBE points that settle a minimum, and its search for lower states, in the DFT code, 4 runs (109 atoms): 30 to 50 s each on one H100.", "RPBE points that settle a saddle, and its search for lower states, in the DFT code, 6 runs (109 atoms): 44 to 71 s each on one H100.", "RPBE single points that steer the search in the DFT code, 4 runs (109 atoms): 18 to 22 s each on one H100."]}